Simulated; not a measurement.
{"formula": "Tl2MnAcCl8", "space_group": "P-1", "property": "effective masses", "method": {"name": "r²SCAN+U+rVV10 without spin–orbit coupling or phonons, as the bare bands' conductivity masses, averaged over each edge's carriers at 300 K", "program": "The DFT code and BoltzTraP2 26.3.1"}, "notes": ["A carrier's mass is the harmonic mean over directions.", "The distance to the next band is the least at one k-point, among the states within 0.1 eV of the edge.", "The moments are held in their order, which a real crystal may have lost at 300 K. Another order, even of nearly the same energy, can halve or double a heavy mass.", "Values are capped at 50 mₑ. A heavier mass is only rough, and the interpolation's noise can make it far too light.", "These masses can depend strongly on the U, and with the same U two codes differed by a quarter in one of our tests. Real carriers in such a crystal may hop as small polarons, which are left out.", "The remaining notes are on the crystal's structure and ground state.", "In our tests on five chlorides and bromides, the gap in r²SCAN with a U was up to 1.5 eV too narrow.", "r²SCAN+U+rVV10 can choose the wrong magnetic order, or give one to a crystal that really has none."], "caution": "Some of these results are doubtful; see the notes after them.", "structure": {"cell": {"a": 6.164, "b": 7.001, "c": 8.15, "alpha": 77.48, "beta": 79.91, "gamma": 77.46}, "sites": [["Tl", "2i", 0.4056, 0.4318, 0.8121], ["Mn", "1a", 0, 0, 0], ["Ac", "1b", 0, 0, 0.5], ["Cl", "2i", -0.0404, 0.2636, 0.7544], ["Cl", "2i", 0.094, 0.2456, 0.1697], ["Cl", "2i", 0.3562, 0.9097, 0.8909], ["Cl", "2i", 0.4495, 0.7653, 0.4967]], "relaxed_in": "r²SCAN+U+rVV10 (U = 1.7 eV on Mn)", "starting_structure": "a calculated one from the Alexandria database"}, "values": {"electron_mass_mₑ": 7.9, "electron_masses_by_direction_mₑ": {"along a": 3.8, "at 2° from [01−1]": 8.9, "at 17° from [011]": "over 50"}, "electron_density_of_states_mass_mₑ": 6.0, "effective_density_of_conduction_states_at_300_K_per_cm3": 3.7e+20, "distance_to_the_next_conduction_band_of_its_spin_eV": 2.42, "hole_mass_mₑ": 3.4, "hole_masses_by_direction_mₑ": {"at 13° from [01−1]": 2.0, "at 27° from [1−1−1]": 3.5, "at 16° from [111]": 10}, "hole_density_of_states_mass_mₑ": 4.6, "effective_density_of_valence_states_at_300_K_per_cm3": 2.5e+20, "distance_to_the_next_valence_band_of_its_spin_eV": 0.01}, "ground_state": {"method": "r²SCAN+U+rVV10", "program": "dft", "energy_above_hull_meV_per_atom": 121, "magnetic_order": "antiferromagnetic", "kind_of_order_is_decided_in_this_method": false}, "notes_on_the_results": {"notes": ["Electrons: 3.80 mₑ along a, 8.89 at 2° from [01−1] and 280 at 17° from [011], with a harmonic mean of 7.91. Their density-of-states mass, with all bands and valleys, is 6.03 mₑ. At the edge's own wavevector, the next band of its spin lies 2.55 eV higher. Among the states within 0.1 eV of the edge, that vertical distance falls to about 2.42 eV.", "The gap of these bands, 0.98 eV, is well under HSE06's, 1.76, but HSE06 can overstate the gaps of such compounds, so either may be the nearer.", "The magnetic cell is twice as large as the crystal's primitive cell. That folds the bands, so the next band can be the same one, brought from another wavevector.", "The remaining notes are on the crystal's structure and ground state.", "The crystal's relaxation moved far from the starting structure.", "The magnetic order is undecided, since the lowest states are too close to rank with confidence.", "The gap depends on the order: in r²SCAN+U+rVV10 and on the same k-points, another state, with a net moment of 4.0 μB per formula unit, has a gap that is 0.10 eV narrower."], "on_the_method": {"known_error": "We have no test on magnets or on bands as narrow as its electrons' and holes', whose masses depend strongly on the functional and the U, and whose real carriers often hop as small polarons."}}, "run_times": {"this_property": ["r²SCAN+U+rVV10 single point with band energies, 6 runs (24 atoms, 60 k-points, spin-polarised): from 82 s (bands at 1 k-point) to 6.9 min (bands at 320 k-points) on 16 vCPUs (Intel Xeon), summing to 25 min.", "BoltzTraP2, band interpolation and Boltzmann transport (24 atoms, 16 bands, 560 irreducible k-points): 6 s on 4 vCPUs (Intel Xeon).", "Together these used 6.7 vCPU-hours."]}}